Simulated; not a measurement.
{"series": "Mo in place of the oxide's cation, in a stack of monoclinic HfO₂(010) between Mo(110) electrodes, by its depth", "what_changes": "its depth", "about": "These values are gathered from the members' own records, and the series may have further members that aren't given here. A pair of members is compared in the methods that have both. The methods disagree on it if two put it in opposite orders, each by more than any stated margin, and it's otherwise too close to tell if one is within that margin. Signs are counted likewise. A percentage is null where the mean size is within the margin. Agreement between methods doesn't show that they're right.", "quantities": [{"quantity": "the formation energy at the electrode's Fermi level, with atoms from their elements, in eV", "methods_and_checks": ["Plane-wave PAW DFT, with waves that fade out about a cutoff of 510 eV and end at 561, a shifted 2×2×1 k-mesh and 0.2 eV of Gaussian smearing, extrapolated to none. The meta-GGA r²SCAN relaxed all the atoms, and so did the screened hybrid HSE06 for a defect that was put over 3.5 Å into the oxide. The other values, with the meta-GGA LAK's and the GGA PBEsol's, are single points on r²SCAN's structures. Each functional's last run had a search for lower electronic states, and a free spin unless a note says otherwise. A hybrid gives the oxide the widest gap of these, and is the least suited to the metal. Against 10 measured barriers for electrons, in stacks with stoichiometric interfaces, HSE06 was 1.34 eV off on average (42% of their size), mostly too low. That failed our check, as it did no better between like cases than predicting no change. Against 8 measured barriers for electrons, in stacks with oxidised interfaces, HSE06 was 0.80 eV off on average (25% of their size), mostly too low. That failed our check, as it did no better between like cases than predicting no change. A defect's shift of the barrier had the measured sign in 9 of 9 cases in HSE06, as a median over sites, though 7 of those medians were under 0.1 eV. No formation energy or size of a shift was checked. The cell is neutral, so any charge on the defect comes from the electrodes, whose Fermi level sets it. Every value is for this cell's 9.4 × 10¹³ defects per cm², with no correction to a lone defect. Inside the oxide that density favours smaller charges, lowers a positive defect's levels and raises a negative one's. No value has vibrations or temperature."], "members": [{"member": "2.2 Å from the electrode's outer plane at interface 1, where Hf84 had five O and one Mo", "note": "In r²SCAN the bonding also changed over 5 Å from the defect (Mo68–O76, O76–Hf89 and Mo71–O76), which is particular to this model, and the bands' shifts include that dipole. Atoms there moved by up to 1.7 Å, so in another cell the energy could differ by half an eV or more. The barrier's shift is this form's, and not the defect's in general. In r²SCAN another form, in which no atom has left its site, is 0.55 eV higher, and at this cell's density shifts it by +0.40 eV instead of +0.24.", "HSE06": 3.87, "LAK": 3.39, "r²SCAN": 3.77, "PBEsol": 3.56}, {"member": "10.4 Å from the electrode's outer plane at interface 1, in the monoclinic HfO₂, where Hf156 had seven O", "note": "Its charge state is −1 in HSE06, LAK and r²SCAN. In r²SCAN charge 0 is only 0.08 eV higher.", "HSE06": 5.55, "LAK": 5.21, "r²SCAN": 5.75}], "agreement": {"margin": 0.05, "all methods": {"on_each_member's_sign": {"agree": 2, "disagree": 0}, "on_each_pair's_order": {"agree": 1, "disagree": 0}}, "LAK against HSE06": {"on_each_member's_sign": {"agree": 2, "disagree": 0}, "on_each_pair's_order": {"agree": 1, "disagree": 0}, "mean_difference": -0.41, "mean_absolute_difference_as_percent_of_the_mean_size": 8.7, "mean_absolute_difference_in_changes_between_members_as_percent_of_their_mean_size": 8.3}, "r²SCAN against HSE06": {"on_each_member's_sign": {"agree": 2, "disagree": 0}, "on_each_pair's_order": {"agree": 1, "disagree": 0}, "mean_difference": 0.05, "mean_absolute_difference_as_percent_of_the_mean_size": 3.2, "mean_absolute_difference_in_changes_between_members_as_percent_of_their_mean_size": 17.9}}}]}